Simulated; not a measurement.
{"material": "β-Al₀.₇₅In₀.₅Ga₀.₇₅O₃/β-Al₀.₂₅Ga₁.₇₅O₃ on β-Ga₂O₃(−201)", "family": "junctions of β-Ga₂O₃'s alloys", "design": {"substrate": "beta-Ga2O3", "face": "-201", "first": "beta-Al0.75In0.5Ga0.75O3", "second": "beta-Al0.25Ga1.75O3"}, "junction": "β-Al₀.₇₅In₀.₅Ga₀.₇₅O₃/β-Al₀.₂₅Ga₁.₇₅O₃ on β-Ga₂O₃(−201)", "structure": "β-gallia", "substrate": "β-Ga₂O₃", "face": "(−201)", "method": {"program": "dft", "version": "0.2.0 for most permittivities and relaxations of superlattices", "settings": "PAW at 520 eV. Each layer is relaxed in r²SCAN as a strained bulk crystal. Its band edges are those of a dielectric-dependent hybrid, which is PBE0 with its share of exact exchange set once to the inverse of the layer's electronic permittivity in r²SCAN. r²SCAN adds the shifts from a finer k-mesh and from spin–orbit coupling. The potentials at the atoms of an r²SCAN superlattice line up the two layers, whose middles are held while the interfaces relax, and the barriers are the mean of its two interfaces'."}, "check_against_measurements": {"summary": "The barrier for electrons was compared with 10 measured junctions of β-(Al,Ga)₂O₃ on β-Ga₂O₃ (Bhuiyan et al., 2020, 2021 and 2023; Wakabayashi et al., 2018), each a valence offset from photoemission plus measured gaps, with up to 52% Al, which was rounded to eighths. Its mean error was 0.07 eV in a value and 0.12 eV in a change between two junctions, but nine of the ten come from one laboratory and are uncertain by 0.15 to 0.2 eV, and four are on (100), which isn't offered here since its calculated value depends by up to 0.2 eV on where the alloy's cell is cut. The barrier for holes, on which the type of alignment rests, failed its check, and the face's effect, alloys with In or more Al, other substrates and the gaps are unchecked.", "properties": {"barrier for electrons": {"bar": "met", "least_change_taken_as_resolved": "0.2 eV"}}, "failed": {"barrier for holes": "an error in a change of 0.133 eV, against a bar of 0.06 and 0.125 for predicting no change"}}, "warnings": "An alloy is one small ordered cell, the interfaces are undoped, and the atoms don't vibrate. Whether a layer could be grown, or would relax its strain, separate or take another structure, is untested.", "definitions": "The barrier for electrons is the second layer's conduction edge less the first's, and that for holes is the first's valence edge less the second's. Of the four methods, the last is the result, and the only one that the check against measurements speaks of. The substrate only sets the lattice in the plane. Strain is positive under tension, against a lattice that in an alloy is interpolated linearly between calculated ones.", "barriers_from_the_first_layer_into_the_second_eV": {"r²SCAN": {"electrons": -0.078, "holes": 0.411}, "HSE06": {"electrons": -0.014, "holes": 0.4}, "dielectric-dependent hybrid": {"electrons": -0.044, "holes": 0.322}, "that hybrid with spin–orbit coupling": {"electrons": -0.044, "holes": 0.322}}, "calculated_alignment": "between straddling and staggered, as one barrier is under 0.1 eV", "layers": [{"material": "β-Al₀.₇₅In₀.₅Ga₀.₇₅O₃", "is_an_ordered_model_of_an_alloy": true, "strains_along_the_cell_vectors_in_the_plane_percent": [-2.07, -1.46], "principal_strains_in_the_plane_percent": [-2.07, -1.46], "strain_along_the_growth_percent": 1.88, "mean_bonds_A": {"In–O": 2.128, "Al–O": 1.963, "Al–O in tetrahedra": 1.797, "Ga–O in tetrahedra": 1.835}, "electronic_permittivity_r2scan": 3.53, "share_of_exact_exchange": 0.283, "orbitals_of_the_edges_r2scan": {"valence": {"O 2p": 0.971, "Al 3p": 0.011}, "conduction": {"O 2s": 0.271, "O 2p": 0.115, "In 5s": 0.23, "In 5p": 0.02, "Al 3s": 0.089, "Al 3p": 0.005, "Ga 4s": 0.263, "Ga 4p": 0.007}}, "gap_eV": {"r²SCAN": 2.822, "HSE06": 3.907, "dielectric-dependent hybrid": 4.968, "that hybrid with spin–orbit coupling": 4.969}, "structure_before_relaxing_A": {"symbols": ["O", "O", "O", "O", "O", "O", "O", "O", "O", "O", "O", "O", "In", "Al", "In", "Al", "Al", "Ga", "Ga", "Ga"], "cell": [[14.736743, 0.0, 0.0], [0.0, 3.039, 0.0], [3.493066, 0.0, 4.76209]], "positions": [[3.307452, 0.0, 1.033373], [10.675824, 1.5195, 1.033373], [13.073655, 0.0, 1.04766], [5.705284, 1.5195, 1.04766], [8.235087, 0.0, 1.261954], [15.603459, 1.5195, 1.261954], [9.994722, 0.0, 3.500136], [2.626351, 1.5195, 3.500136], [5.156154, 0.0, 3.71443], [12.524526, 1.5195, 3.71443], [14.922358, 0.0, 3.728716], [7.553986, 1.5195, 3.728716], [5.031451, 0.0, 0.028573], [12.399823, 1.5195, 0.028573], [13.198358, 0.0, 4.733517], [5.829987, 1.5195, 4.733517], [14.755267, 0.0, 1.833405], [7.386895, 1.5195, 1.833405], [3.474543, 0.0, 2.928685], [10.842914, 1.5195, 2.928685]]}, "structure_after_relaxing_A": {"symbols": ["O", "O", "O", "O", "O", "O", "O", "O", "O", "O", "O", "O", "In", "Al", "In", "Al", "Al", "Ga", "Ga", "Ga"], "cell": [[14.736743, 0.0, 0.0], [0.0, 3.039, 0.0], [3.438924, 0.0, 4.799761]], "positions": [[3.089335, 0.0, 1.100746], [10.900705, 1.5195, 0.989196], [13.217814, 0.0, 0.923237], [5.623313, 1.5195, 1.286931], [8.135733, 0.0, 1.349342], [15.516596, 1.5195, 1.304509], [10.026063, 0.0, 3.420957], [2.610803, 1.5195, 3.532904], [5.0115, -0.0, 3.914418], [12.531622, 1.5195, 3.52075], [15.066749, -0.0, 3.648395], [7.290497, 1.5195, 3.801365], [4.980362, 0.0, 0.026144], [12.569222, 1.5195, -0.038814], [13.206, 0.0, 4.752281], [5.606332, 1.5195, 4.8824], [14.766999, -0.0, 1.838997], [7.291185, 1.5195, 1.963509], [3.436348, -0.0, 2.952761], [10.879495, 1.5195, 2.827583]]}}, {"material": "β-Al₀.₂₅Ga₁.₇₅O₃", "is_an_ordered_model_of_an_alloy": true, "strains_along_the_cell_vectors_in_the_plane_percent": [0.47, 0.53], "principal_strains_in_the_plane_percent": [0.47, 0.53], "strain_along_the_growth_percent": -0.39, "mean_bonds_A": {"Al–O": 1.949, "Ga–O": 1.999, "Ga–O in tetrahedra": 1.846}, "electronic_permittivity_r2scan": 3.67, "share_of_exact_exchange": 0.272, "orbitals_of_the_edges_r2scan": {"valence": {"O 2p": 0.984, "Ga 3d": 0.011}, "conduction": {"O 2s": 0.313, "O 2p": 0.026, "Al 3s": 0.04, "Ga 4s": 0.609, "Ga 4p": 0.011}}, "gap_eV": {"r²SCAN": 3.155, "HSE06": 4.294, "dielectric-dependent hybrid": 5.246, "that hybrid with spin–orbit coupling": 5.247}, "structure_before_relaxing_A": {"symbols": ["O", "O", "O", "O", "O", "O", "O", "O", "O", "O", "O", "O", "Al", "Ga", "Ga", "Ga", "Ga", "Ga", "Ga", "Ga"], "cell": [[14.736743, 0.0, 0.0], [0.0, 3.039, 0.0], [3.402257, 0.0, 4.657351]], "positions": [[3.287746, 0.0, 1.010645], [10.656118, 1.5195, 1.010645], [13.053677, 0.0, 1.024617], [5.685306, 1.5195, 1.024617], [8.211023, 0.0, 1.234198], [15.579395, 1.5195, 1.234198], [9.927978, 0.0, 3.423153], [2.559606, 1.5195, 3.423153], [5.085323, 0.0, 3.632734], [12.453695, 1.5195, 3.632734], [14.851254, 0.0, 3.646706], [7.482883, 1.5195, 3.646706], [5.030906, 0.0, 0.027944], [12.399278, 1.5195, 0.027944], [13.108094, 0.0, 4.629407], [5.739723, 1.5195, 4.629407], [14.720306, 0.0, 1.79308], [7.351934, 1.5195, 1.79308], [3.418695, 0.0, 2.864271], [10.787067, 1.5195, 2.864271]]}, "structure_after_relaxing_A": {"symbols": ["O", "O", "O", "O", "O", "O", "O", "O", "O", "O", "O", "O", "Al", "Ga", "Ga", "Ga", "Ga", "Ga", "Ga", "Ga"], "cell": [[14.736743, 0.0, 0.0], [0.0, 3.039, 0.0], [3.432962, 0.0, 4.652883]], "positions": [[3.368711, 0.0, 0.991434], [10.654506, 1.5195, 1.024085], [13.08203, 0.0, 1.016661], [5.683119, 1.5195, 0.95898], [8.193188, -0.0, 1.232656], [15.615507, 1.5195, 1.220274], [9.892253, -0.0, 3.465422], [2.59702, 1.5195, 3.422], [5.134823, 0.0, 3.61963], [12.437249, 1.5195, 3.636368], [14.863628, -0.0, 3.646356], [7.541167, 1.5195, 3.656634], [5.032664, 0.0, 0.010195], [12.402279, 1.5195, 0.020639], [13.109894, -0.0, 4.644942], [5.801501, 1.5195, 4.635885], [14.74413, 0.0, 1.785835], [7.320147, 1.5195, 1.794078], [3.464988, 0.0, 2.856293], [10.758251, 1.5195, 2.89046]]}}], "superlattice": {"thicknesses_A": {"β-Al₀.₂₅Ga₁.₇₅O₃": 14.0, "β-Al₀.₇₅In₀.₅Ga₀.₇₅O₃": 14.4}, "atoms_held": [1, 4, 7, 10, 13, 16, 19, 22, 25, 28, 31, 34, 37, 40, 43, 46, 49, 52, 55, 58, 61, 64, 67, 70, 73, 76, 79, 82, 85, 88, 91, 94, 97, 100, 103, 106, 109, 112, 115, 118], "structure_before_relaxing_A": {"symbols": ["O", "O", "O", "O", "O", "O", "O", "O", "O", "O", "O", "O", "O", "O", "O", "O", "O", "O", "O", "O", "O", "O", "O", "O", "O", "O", "O", "O", "O", "O", "O", "O", "O", "O", "O", "O", "Al", "Al", "Al", "Ga", "Ga", "Ga", "Ga", "Ga", "Ga", "Ga", "Ga", "Ga", "Ga", "Ga", "Ga", "Ga", "Ga", "Ga", "Ga", "Ga", "Ga", "Ga", "Ga", "Ga", "O", "O", "O", "O", "O", "O", "O", "O", "O", "O", "O", "O", "O", "O", "O", "O", "O", "O", "O", "O", "O", "O", "O", "O", "O", "O", "O", "O", "O", "O", "O", "O", "O", "O", "O", "O", "In", "In", "In", "Al", "Al", "Al", "In", "In", "In", "Al", "Al", "Al", "Al", "Al", "Al", "Ga", "Ga", "Ga", "Ga", "Ga", "Ga", "Ga", "Ga", "Ga"], "cell": [[14.736743, 0.0, 0.0], [0.0, 3.039, 0.0], [5.878915, 0.0, 28.357932]], "positions": [[3.368711, 0.0, 0.991434], [6.801673, 0.0, 5.644317], [10.234635, 0.0, 10.2972], [10.654506, 1.5195, 1.024085], [14.087468, 1.5195, 5.676968], [2.783687, 1.5195, 10.329851], [13.08203, 0.0, 1.016661], [1.778249, 0.0, 5.669544], [5.211211, 0.0, 10.322427], [5.683119, 1.5195, 0.95898], [9.116081, 1.5195, 5.611863], [12.549043, 1.5195, 10.264746], [8.193188, 0.0, 1.232656], [11.62615, 0.0, 5.885539], [15.059112, 0.0, 10.538422], [0.878764, 1.5195, 1.220274], [4.311726, 1.5195, 5.873157], [7.744688, 1.5195, 10.52604], [9.892253, 0.0, 3.465422], [13.325215, 0.0, 8.118305], [16.758177, 0.0, 12.771188], [2.59702, 1.5195, 3.422], [6.029982, 1.5195, 8.074883], [9.462944, 1.5195, 12.727766], [5.134823, 0.0, 3.61963], [8.567785, 0.0, 8.272513], [12.000747, 0.0, 12.925396], [12.437249, 1.5195, 3.636368], [15.870211, 1.5195, 8.289251], [4.56643, 1.5195, 12.942134], [14.863628, 0.0, 3.646356], [3.559847, 0.0, 8.299239], [6.992809, 0.0, 12.952122], [7.541167, 1.5195, 3.656634], [10.974129, 1.5195, 8.309517], [14.407091, 1.5195, 12.9624], [5.032664, 0.0, 0.010195], [8.465626, 0.0, 4.663078], [11.898588, 0.0, 9.315961], [12.402279, 1.5195, 0.020639], [1.098498, 1.5195, 4.673522], [4.53146, 1.5195, 9.326405], [13.109894, 0.0, 4.644942], [16.542856, 0.0, 9.297825], [5.239075, 0.0, 13.950708], [5.801501, 1.5195, 4.635885], [9.234463, 1.5195, 9.288768], [12.667425, 1.5195, 13.941651], [14.74413, 0.0, 1.785835], [3.440349, 0.0, 6.438718], [6.873311, 0.0, 11.091601], [7.320147, 1.5195, 1.794078], [10.753109, 1.5195, 6.446961], [14.186071, 1.5195, 11.099844], [3.464988, 0.0, 2.856293], [6.89795, 0.0, 7.509176], [10.330912, 0.0, 12.162059], [10.758251, 1.5195, 2.89046], [14.191213, 1.5195, 7.543343], [2.887432, 1.5195, 12.196226], [13.388221, 0.0, 15.059395], [16.827145, 0.0, 19.859156], [5.529326, 0.0, 24.658917], [6.462848, 1.5195, 14.947845], [9.901772, 1.5195, 19.747606], [13.340696, 1.5195, 24.547367], [8.779957, 0.0, 14.881886], [12.218881, 0.0, 19.681647], [15.657805, 0.0, 24.481408], [15.922199, 1.5195, 15.24558], [4.62438, 1.5195, 20.045341], [8.063304, 1.5195, 24.845102], [3.697876, 0.0, 15.307991], [7.1368, 0.0, 20.107752], [10.575724, 0.0, 24.907513], [11.078739, 1.5195, 15.263158], [14.517663, 1.5195, 20.062919], [17.956587, 1.5195, 24.86268], [5.588206, 0.0, 17.379606], [9.02713, 0.0, 22.179367], [12.466054, 0.0, 26.979128], [12.909689, 1.5195, 17.491553], [16.348613, 1.5195, 22.291314], [19.787537, 1.5195, 27.091075], [15.310386, 0.0, 17.873067], [18.74931, 0.0, 22.672828], [7.451491, 0.0, 27.472589], [8.093765, 1.5195, 17.479399], [11.532689, 1.5195, 22.27916], [14.971613, 1.5195, 27.078921], [10.628892, 0.0, 17.607044], [14.067816, 0.0, 22.406805], [17.50674, 0.0, 27.206566], [17.589383, 1.5195, 17.760014], [6.291564, 1.5195, 22.559775], [9.730488, 1.5195, 27.359536], [15.279248, 0.0, 13.984793], [3.981429, 0.0, 18.784554], [7.420353, 0.0, 23.584315], [8.131365, 1.5195, 13.919835], [11.570289, 1.5195, 18.719596], [15.009213, 1.5195, 23.519357], [8.768143, 0.0, 18.71093], [12.207067, 0.0, 23.510691], [15.645991, 0.0, 28.310452], [15.905218, 1.5195, 18.841049], [19.344142, 1.5195, 23.64081], [2.167408, 1.5195, 0.082639], [10.329142, 0.0, 15.797646], [13.768066, 0.0, 20.597407], [17.20699, 0.0, 25.397168], [17.590071, 1.5195, 15.922158], [6.292252, 1.5195, 20.721919], [9.731176, 1.5195, 25.52168], [13.735234, 0.0, 16.91141], [17.174158, 0.0, 21.711171], [5.876339, 0.0, 26.510932], [6.441638, 1.5195, 16.786232], [9.880562, 1.5195, 21.585993], [13.319486, 1.5195, 26.385754]]}, "structure_after_relaxing_A": {"symbols": ["O", "O", "O", "O", "O", "O", "O", "O", "O", "O", "O", "O", "O", "O", "O", "O", "O", "O", "O", "O", "O", "O", "O", "O", "O", "O", "O", "O", "O", "O", "O", "O", "O", "O", "O", "O", "Al", "Al", "Al", "Ga", "Ga", "Ga", "Ga", "Ga", "Ga", "Ga", "Ga", "Ga", "Ga", "Ga", "Ga", "Ga", "Ga", "Ga", "Ga", "Ga", "Ga", "Ga", "Ga", "Ga", "O", "O", "O", "O", "O", "O", "O", "O", "O", "O", "O", "O", "O", "O", "O", "O", "O", "O", "O", "O", "O", "O", "O", "O", "O", "O", "O", "O", "O", "O", "O", "O", "O", "O", "O", "O", "In", "In", "In", "Al", "Al", "Al", "In", "In", "In", "Al", "Al", "Al", "Al", "Al", "Al", "Ga", "Ga", "Ga", "Ga", "Ga", "Ga", "Ga", "Ga", "Ga"], "cell": [[14.736743, 0.0, 0.0], [0.0, 3.039, 0.0], [5.878915, 0.0, 28.357932]], "positions": [[3.297924, -0.0, 0.961508], [6.801673, 0.0, 5.644317], [10.223907, 0.0, 10.306428], [10.782607, 1.5195, 1.032677], [14.087468, 1.5195, 5.676968], [2.809043, 1.5195, 10.289731], [13.144188, -0.0, 0.930488], [1.778249, 0.0, 5.669544], [5.212204, 0.0, 10.353524], [5.606079, 1.5195, 0.926694], [9.116081, 1.5195, 5.611863], [12.532, 1.5195, 10.246488], [8.034476, 0.0, 1.267404], [11.62615, 0.0, 5.885539], [15.076197, 0.0, 10.56875], [0.940253, 1.5195, 1.204141], [4.311726, 1.5195, 5.873157], [7.730084, 1.5195, 10.514404], [9.885639, -0.0, 3.437225], [13.325215, 0.0, 8.118305], [16.9999, -0.0, 12.706669], [2.612455, 1.5195, 3.43372], [6.029982, 1.5195, 8.074883], [9.395689, 1.5195, 12.736082], [5.138712, -0.0, 3.592737], [8.567785, 0.0, 8.272513], [11.880073, 0.0, 13.022112], [12.448761, 1.5195, 3.645365], [15.870211, 1.5195, 8.289251], [4.714888, 1.5195, 12.960562], [14.870137, -0.0, 3.626575], [3.559847, 0.0, 8.299239], [7.105509, 0.0, 12.993404], [7.529149, 1.5195, 3.680495], [10.974129, 1.5195, 8.309517], [14.21515, 1.5195, 12.921098], [4.962677, -0.0, -0.009795], [8.465626, 0.0, 4.663078], [11.881572, -0.0, 9.309201], [12.489684, 1.5195, -0.095671], [1.098498, 1.5195, 4.673522], [4.548289, 1.5195, 9.314615], [13.12344, -0.0, 4.641145], [16.542856, 0.0, 9.297825], [5.361633, 0.0, 13.968539], [5.792582, 1.5195, 4.641612], [9.234463, 1.5195, 9.288768], [12.500356, 1.5195, 14.060448], [14.783417, -0.0, 1.744998], [3.440349, 0.0, 6.438718], [6.890181, 0.0, 11.138799], [7.193082, 1.5195, 1.842691], [10.753109, 1.5195, 6.446961], [14.157973, 1.5195, 11.068323], [3.453419, -0.0, 2.824991], [6.89795, 0.0, 7.509176], [10.262137, 0.0, 12.1826], [10.782715, 1.5195, 2.895165], [14.191213, 1.5195, 7.543343], [3.091543, 1.5195, 12.121571], [13.455298, 0.0, 15.091739], [16.827145, 0.0, 19.859156], [5.533353, -0.0, 24.649047], [6.355566, 1.5195, 14.956696], [9.901772, 1.5195, 19.747606], [13.294283, 1.5195, 24.604677], [8.729949, 0.0, 14.953656], [12.218881, 0.0, 19.681647], [15.642954, -0.0, 24.461779], [16.035789, 1.5195, 15.221862], [4.62438, 1.5195, 20.045341], [8.064966, 1.5195, 24.868927], [3.882443, -0.0, 15.284515], [7.1368, 0.0, 20.107752], [10.541833, -0.0, 24.86135], [11.024286, 1.5195, 15.297855], [14.517663, 1.5195, 20.062919], [17.953424, 1.5195, 24.857856], [5.628972, 0.0, 17.445764], [9.02713, 0.0, 22.179367], [12.237622, 0.0, 27.057163], [12.906543, 1.5195, 17.48956], [16.348613, 1.5195, 22.291314], [19.858339, 1.5195, 27.072913], [15.321216, 0.0, 17.887077], [18.74931, 0.0, 22.672828], [7.570765, -0.0, 27.387527], [8.106882, 1.5195, 17.461041], [11.532689, 1.5195, 22.27916], [14.816064, 1.5195, 27.099226], [10.631891, 0.0, 17.632011], [14.067816, 0.0, 22.406805], [17.414882, -0.0, 27.161576], [17.620284, 1.5195, 17.719514], [6.291564, 1.5195, 22.559775], [9.902498, 1.5195, 27.38363], [15.327599, -0.0, 13.981838], [3.981429, 0.0, 18.784554], [7.436137, 0.0, 23.587271], [8.059347, 1.5195, 14.021869], [11.570289, 1.5195, 18.719596], [14.989509, 1.5195, 23.523114], [8.755306, 0.0, 18.717098], [12.207067, 0.0, 23.510691], [15.555926, -0.0, 28.305239], [15.919518, 1.5195, 18.838729], [19.344142, 1.5195, 23.64081], [2.330686, 1.5195, -0.029623], [10.290392, 0.0, 15.848292], [13.768066, 0.0, 20.597407], [17.184752, -0.0, 25.350628], [17.724921, 1.5195, 15.860585], [6.292252, 1.5195, 20.721919], [9.752433, 1.5195, 25.539934], [13.750727, 0.0, 16.946123], [17.174158, 0.0, 21.711171], [5.951919, -0.0, 26.480636], [6.429404, 1.5195, 16.795983], [9.880562, 1.5195, 21.585993], [13.128624, 1.5195, 26.470246]]}}, "run_times": ["r²SCAN relaxation of a strained layer in the DFT code (20 atoms): 34 s on 16 vCPUs (AMD EPYC).", "r²SCAN bands and permittivity of a strained layer in the DFT code (20 atoms): 53 s on 16 vCPUs (AMD EPYC).", "r²SCAN, HSE06, dielectric-dependent hybrid and spin–orbit levels of a strained layer in the DFT code (20 atoms): 96 s on 16 vCPUs (AMD EPYC).", "r²SCAN relaxation of a strained layer in the DFT code (20 atoms): 32 s on 16 vCPUs (AMD EPYC).", "r²SCAN bands and permittivity of a strained layer in the DFT code (20 atoms): 239 s on 16 vCPUs (AMD EPYC).", "r²SCAN, HSE06, dielectric-dependent hybrid and spin–orbit levels of a strained layer in the DFT code (20 atoms): 39 s on 16 vCPUs (AMD EPYC).", "r²SCAN relaxation of the superlattice (120 atoms): 66 s on 16 vCPUs (AMD EPYC)."]}